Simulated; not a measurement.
{"fragment": "Cl", "formula": "Cl", "covered_by": "Cl*, 4 in the cell, or 3.2 a nm²", "face": "tetragonal MoSi₂(112)", "about": "Part of a network of reactions for the thermal atomic layer deposition of MoSi2 on itself. The slab was cut from the crystal at rev-vdW-DF2's lattice (a = 3.215, c = 7.867 Å), and is 8.3 Å thick, with its lowest 57% of atoms held and Si outermost. In rev-vdW-DF2 it had the lowest surface energy of 19 endings of 9 low-index faces that aren't polar, each in its smallest cell, at chemical potentials midway between those of the film's equilibria with its two neighbouring solids. In rev-vdW-DF2's tests of this slab with Cl, CO and an adatom, a finer k-mesh than the energies' moved an energy of adsorption by up to 0.02 eV (1.8%), a wider cell (where the site was the same) by 0.03 eV (2.3%), and more held layers by 0.09 eV (7.4%), where the percentages are of those energies' mean size. Its outer atoms shift off their symmetric places, in patterns that lie within 0.02 eV a cell of one another. The film is taken to be this form of the crystal, though it may grow in another, or be amorphous.", "method": "Plane-wave PAW DFT in our DFT code. rev-vdW-DF2 made the structures and vibrations, from starts that learned potentials proposed, and r²SCAN+rVV10, optB88-vdW and RPBE are single points on those structures. optB88-vdW is close kin to rev-vdW-DF2, so their agreement shows little. RPBE has no dispersion, so it binds large fragments too weakly, to the slab and to each other. A star marks what is adsorbed. Energies are electronic, with no zero-point energy unless they say so. PET-MAD ran with D3 dispersion. The slab is Mo24Si60, with its lowest 48 atoms held, in a cell of 1.24 nm² by 25 Å, with a dipole correction. Its k-mesh is 2×2 shifted for structures and 3×3 for energies, which are extrapolated from a Gaussian smearing of 0.2 eV. Each energy had a search for lower electronic states. rev-vdW-DF2's also tested for a magnet, and the other methods have spin only where it found one. In a bond or a structure the slab's atoms are marked (s) and the layer's (l), and z is from the slab's highest atom under the layer alone. Atoms count as bonded within 1.22 times the sum of their covalent radii plus 0.1 Å, and hollows of different stacking aren't told apart. Wavenumbers are with the slab held still, so by the reduced mass the stretch of a bond to one of its atoms is too low, by up to about half where that atom is much the lighter. The layer is held still too, so the stretch of a heavy atom's bond to one of its light atoms can be several times too low. The layer's copies are spectators, and whatever the equation names is added to them. Every structure has that same count, which stay whole on the slab but are arranged anew, and its energy is taken against the layer alone, as its own search arranged it, which needn't be the lowest way. What is added can squeeze the spectators into the rest of a small cell, which can cost more than on a wide face at this coverage. Only a metal atom that is added, bare or in a complex, may bond to spectators, and not if one of its ligands is their like. Any other bond to one counts as another species, and so as another step. Whether such a layer would form, or last at a process's temperature, isn't tested here.", "the_layer_alone_in_rev-vdW-DF2": {"copies_by_their_bonds": {"Cl to 1 Si": 4}}, "known_errors": ["Against 9 binding energies of H, O and small molecules on Ru, Rh and Ir, derived from measurements, the mean absolute error was 0.33 eV (29% of the mean size) in rev-vdW-DF2, 0.49 (43%) in r²SCAN+rVV10, 0.33 (29%) in optB88-vdW and 0.29 (25%) in RPBE. In rev-vdW-DF2, all of them were too strong. RPBE's error is mostly that of NH₃ and two alkanes, which it binds too weakly or not at all. In rev-vdW-DF2, 7 differences between them of over 0.2 eV (0.61 on average) were 25% off, and 100% had the right sign. So rev-vdW-DF2 missed our pass mark (0.2 eV and 25%, with differences under 50% off and 85% right in sign). Trends between faces are barely tested. No measured case had a halogen, a precursor or a large ligand, or was on Mo or a compound.", "That check is of clean faces. Among spectators only two values were checked, water's binding among O on Ru and CO's barrier to burning among O on Rh (with 0.44 of a layer, against the measured 0.5), and the mean absolute error was 0.18 eV (20% of the mean size) in rev-vdW-DF2, 0.33 (37%) in r²SCAN+rVV10, 0.18 (21%) in optB88-vdW and 0.27 (30%) in RPBE. These are too few for a pass.", "A lower arrangement may exist. A fragment that is no step's reactant has seldom had such a start.", "Of 161 random states and tops on covered faces, a search twice as long from another seed found one lower by over 0.1 eV for 29 (18%), by 1.12 eV at most, and only a higher one for 25. It found one for 1 of the 2 that had none.", "In 14 random cases with no spin in the narrower cells, VASP's r²SCAN+rVV10 gave the saddles' heights over their two ends within 0.008 eV of this program's on average (1.0% of their mean size), and 0.04 eV at worst."], "search": "The learned potential PET-MAD relaxed 56 starts, and then 32 changes to the lowest. Another learned potential relaxed the lowest again. DFT relaxed 2 of the proposed structures.", "reaction": "Cl(g) → Cl*", "its_energy_eV": {"covered": {"rev-vdW-DF2": -3.51, "r²SCAN+rVV10": -3.53, "optB88-vdW": -3.52, "RPBE": -3.15, "range": "0.38 eV, 11% of their mean size (0.02 eV without RPBE)", "signs": "agree"}, "clean": {"rev-vdW-DF2": -3.78, "r²SCAN+rVV10": -3.88, "optB88-vdW": -3.77, "RPBE": -3.45}}, "rise_from_the_clean_face_eV": {"rev-vdW-DF2": 0.27, "r²SCAN+rVV10": 0.35, "optB88-vdW": 0.25, "RPBE": 0.3, "range": "0.10 eV, 34% of their mean size (0.10 eV without RPBE)", "signs": "agree"}, "in_rev-vdW-DF2": {"bonded": "Cl to 1 Si", "bonded_on_the_clean_face": "Cl to 1 Si", "bonds_to_the_slab_Å": {"Cl1–Si(s)": [2.09]}, "bader_charge_e": -0.72, "work_function_eV": {"the_layer_alone": 5.52, "with_it": 5.7}, "to_the_nearest_spectators_Å": ["Cl1–Cl(l) 4.52", "Cl1–Cl(l) 4.53", "Cl1–Cl(l) 4.55"], "structure_Å": "Cl1 0.00 0.00 2.10; Si(s) 0.02 0.00 0.01; Cl(l) 3.20 -3.20 2.09; Cl(l) -3.20 3.20 2.09; Cl(l) 3.20 3.23 2.08"}, "run_times": ["a search for a fragment's layers with the learned potential PET-MAD (102 atoms): 1,778 s on 16 vCPUs (AMD EPYC).", "anneals by molecular dynamics, and relaxations with a learned potential, and not DFT (88 atoms): 95 s on one shared H100.", "relaxations with a learned potential, and not DFT, 2 runs (88 to 89 atoms): 1 s each on one shared H100.", "rev-vdW-DF2 relaxation of a slab in our DFT code, 4 runs (88 to 89 atoms): 60 to 149 s each on 16 vCPUs (AMD EPYC, Intel Xeon).", "rev-vdW-DF2 single point on a slab in our DFT code, with a search for lower electronic states, 3 runs (88 to 89 atoms): 23 to 297 s each on 16 vCPUs (AMD EPYC).", "a search for a fragment's poses with the learned potential PET-MAD (85 atoms): 50 s on 16 vCPUs (AMD EPYC).", "a search for a fragment's poses among spectators with the learned potential PET-MAD (89 atoms): 275 s on 16 vCPUs (Intel Xeon).", "r²SCAN+rVV10 single point on a slab in our DFT code, with a search for lower electronic states, 2 runs (88 to 89 atoms): 82 to 330 s each on 16 vCPUs (AMD EPYC, Intel Xeon).", "optB88-vdW single point on a slab in our DFT code, with a search for lower electronic states, 2 runs (88 to 89 atoms): 28 to 62 s each on 16 vCPUs (AMD EPYC, Intel Xeon).", "RPBE single point on a slab in our DFT code, with a search for lower electronic states, 2 runs (88 to 89 atoms): 28 to 40 s each on 16 vCPUs (AMD EPYC, Intel Xeon).", "rev-vdW-DF2 force constants of an adsorbate by finite differences in our DFT code (89 atoms): 107 s on 16 vCPUs (AMD EPYC)."]}